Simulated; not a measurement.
{"title": "HF breaking the last Si–Si back bond of (*Si)SiF₃, with H₂O as the proton's relay, on Si₀.₅Ge₀.₅(100)-(2×1), with one H on each dimer atom (after 2 HF), at site 6", "sort": "cleavage of the last back bond", "process": "chemical etching, by neutral molecules or atoms in a vacuum, with no ions, light or solvent", "equation": "(*Si)SiF₃ + HF(g) + H₂O(g) → *SiH + H₂O(g) + SiF₄(g)", "notation": "A star marks an atom that is bound to the rest of the solid, a dot a dangling bond, and (g) one molecule or atom in the gas.", "surface": "Si₀.₅Ge₀.₅(100)-(2×1), with one H on each dimer atom. On the reacting Si atom, F took the place of H. The surface had already been through (*GeH)(*Si)₂SiF + HF(g) → (*Si)₂SiF₂ + *GeH₂. Then came (*Si)₂SiF₂ + HF(g) → (*Si)SiF₃ + *SiH. Each earlier step gave the lowest such product that a search found, whatever its barrier.", "molecules": ["HF, hydrogen fluoride", "H₂O, water"], "series": [{"series": "A molecule breaks one of a surface atom's bonds (the etchant: HF; the surface: Si₀.₅Ge₀.₅(100)-(2×1), with one H on each dimer atom; the site: 6; the bond: to *Si (a back bond); the atom's end groups: F₃; the atom's bonds to the solid: 1; the earlier steps: 2 × HF)", "what_changes": "the proton's relay", "here": "H₂O"}, {"series": "A molecule breaks one of a surface atom's bonds (the etchant: HF; the proton's relay: H₂O; the atom's end groups: F₃; the atom's bonds to the solid: 1; the earlier steps: 2 × HF; the kind of bond: one to the solid)", "what_changes": "the surface and its site", "here": "Si₀.₅Ge₀.₅(100)-(2×1), with one H on each dimer atom; site 6; (*Si)SiF₃; bond to *Si (a back bond)"}, {"series": "A molecule breaks one of a surface atom's bonds (the etchant: HF; the proton's relay: H₂O; the surface: Si₀.₅Ge₀.₅(100)-(2×1), with one H on each dimer atom; the site: 6; the atom's end groups at first: F; the kind of bond: one to the solid; the earlier steps' gas: HF)", "what_changes": "the number of earlier steps on that atom, and where an atom has unlike bonds the one that breaks", "here": "2, (*Si)SiF₃, bond to *Si (a back bond)"}], "method": {"slab": "The slab was cut from the bulk crystal, with 7 atomic layers and an H-capped back. The lowest 2 layers and their H are held. For this record DFT relaxed all but the 32 held atoms of the slab's 84 (Ge₂₈Si₂₈H₂₅F₃), in a periodic cell of 11.07 by 11.07 Å at 90° (1.22 nm²) that is 27.5 Å high. The cell's sides and the held atoms' places were set beforehand, with our DFT code, another plane-wave PAW code.", "dft": "Plane-wave PAW DFT in VASP 6.6.1, with a cutoff of 500 eV, a 2×2 mesh of k-points shifted from Γ by 0.5 and 0.5 of a step, Gaussian smearing of 0.01 eV and a dipole correction. Each gas is one molecule in a box, at the same cutoff. The PAW datasets are VASP's F_GW_new, Ge_GW, H_GW, O_GW_new and Si, whose projectors are applied in real space on slabs. Structures were converged on r²SCAN+rVV10's own forces, to 0.03 eV/Å unless a doubt says otherwise, by our optimiser, in which a learned potential only chooses the next point. Each energy is then a single point from a fresh start, with its total moment held at a whole number. Where a closed shell on a slab had orbitals that polarise easily, or a narrow gap, a start with opposed moments was tried too, and a triplet if that won, if the gap was narrow or, in r²SCAN+rVV10, if one atom had filled and empty levels close together. A molecule with a small gap was tried at other total moments. Other methods began from r²SCAN+rVV10's moments, and on a slab kept an open shell's total. The lowest state is given, and that search can miss a lower one. The values in HSE06-D3(BJ), rev-vdW-DF2 and RPBE are such single points on r²SCAN+rVV10's structures, and not those methods' own minima or saddles. RPBE has no dispersion term, so can put a state that dispersion binds, as it does a large adsorbed molecule, far too high. Short launches in RPBE start each run, seed its spins, and print the charges of r²SCAN+rVV10's orbitals, which they then hold still. Their energies and forces, of which VASP can warn, aren't used. HSE06's exact exchange is on VASP's coarser grid (PRECFOCK = Fast), which by an estimate puts about 1% of such cases off by 0.02 to 0.05 eV, or over 10% of a small value.", "search": "Paths were searched with the potential PET-MAD (PET-MAD-S 1.6, learned from r²SCAN without spin), with D3(BJ) added. From 1 choice of reacting atoms it relaxed 153 poses with the bonds half made, tried to climb from 3 of them to saddles, and drove the bonds from 16 other starts, and found 10 paths, repeats included. 5 of the lowest paths were then tried in DFT. The record gives one that runs downhill from the gas if there is one, and otherwise the lowest, preferring those without side reactions. Each saddle has a negative curvature in DFT, and was followed down on both sides. A lower path, or another reaction altogether, may exist. Any barrier between the gas and the path's start wasn't searched for in DFT. Beside those counts, a second search from 22 new starts, with another learned potential, offered DFT two further paths. The path that is given came from it. The lowest product was also sought by a second search, from new starts.", "clusters": "A value “on a cluster” is the slab's in HSE06-D3(BJ), plus the named method's less HSE06-D3(BJ)'s on H12F4Ge3OSi2, which is cut from each structure around the reacting atoms, with H on its 8 cut bonds. A gas is its own cluster. Those runs are PySCF's, all-electron and scalar-relativistic (X2C), with density fitting and no counterpoise correction. The functionals are in x2c-TZVPPall with added diffuse functions, and the VV10 and rVV10 terms are evaluated on densities that were converged without them. Whatever the cluster leaves out, such as most of a molecule's binding by dispersion, stays the hybrid's. As a test of the cut, the change from r²SCAN+rVV10 to HSE06-D3(BJ) in the reaction energy differs by 0.03 eV between cluster and slab, or 2% of that value. In six steps of deposition, ωB97M-V's values on a cluster lay a mean 0.07 eV (6%) from its values on the whole slab in our DFT code, mostly binding more, and 0.19 eV (25%) for one adsorption.", "zero_point_terms": "They are harmonic, from the vibrations of 14 atoms at and around the reacting bonds, with all the others held. DFT's are from central differences of 0.03 Å, which soften the turning of an X–H, so that a free H₂'s or HF's reads up to about 200i cm⁻¹. "}, "known_errors": ["Where 17 saddles from the same search were set against experiments, mostly for small molecules on silicon and metals, r²SCAN+rVV10's energy from the gas was off by 0.38 eV on average (70% of their mean size), and too low in 16. Against seven measured activation energies of eliminations from silanes, halodisilanes and germanes in the gas, r²SCAN+rVV10 with zero-point terms was off by 0.18 eV on average (8%), and missed our mark on the changes between like reactions (0.28 eV off, or about 100% of their mean size). On those molecules ωB97M-V (7%) and CCSD(T) (5%) met our marks. The highest step of one atom's removal didn't predict the measured activation energies of eight whole etches of Si and SiO₂, and missed our mark. Three of those, all by halogens or their atoms, had a stage for which no path to a stable product was found, and the other five were off by 0.8 eV on average (about 80%). These checks, and any counts of repeated searches, are from calculations in our DFT code, another code. The quickest 26 of 28 steps that were searched afresh in both codes had the same sort of outcome, though in one a search found only a part of the path. Their r²SCAN+rVV10 barriers and other energies differed by a mean 0.018 eV (under 2%), and by at most 0.05 eV but for two reaction energies (0.13 and 0.28 eV), whose searches probably found different products. The other 2 weren't compared.", "In a random 44 steps with a whole barrier, a harder search from another seed moved that by a mean 0.04 eV (3%), and lowered no highest saddle by over 0.05 eV, but in two it found only a barrier 0.3 or 0.5 eV (5 or 48%) higher. Of eight with a partial or stray path, it lowered one by 1.05 eV (75% of those barriers' mean). Of 11 with no barrier, it gave a saddle in one. ", "Energies are electronic ones, extrapolated to no smearing, with no zero-point, thermal or entropy terms and no spin–orbit coupling. They hold for this slab and coverage, and the slab's size wasn't varied for this case.", "A surface that earlier steps prepared may not be in its lowest form. ", "The earlier steps leave the group in a pit, where its neighbours' new atoms can press on it, and its leaving relieves that strain. "], "doubts": ["The alloy is one random arrangement, with each layer half Ge and every dimer Si–Ge, whereas Ge gathers at a real face.", "Some of these results are doubtful; see the notes after them."], "reacting_bonds": {"mechanism_searched": "The reacting Si atom gains F, and the Si atom from which it parts gains H. The proton goes by way of H₂O, which takes it and gives up one of its own.", "site_and_mechanism": "by a relay", "bonds_to_form": ["Si55–F85", "O87–H86", "Si47–H88"], "bonds_to_break": ["F85–H86", "O87–H88", "Si55–Si47"]}, "outcome": "One saddle was found on the path.", "values": [{"quantity": "barrier, for a later part of the step", "definition": "The energy of the saddle less that of the adsorbed complex. The path itself starts 0.30 eV above the latter, and no barrier between those two was calculated.", "eV": {"r²SCAN+rVV10": 1.29, "HSE06-D3(BJ)": 1.57, "rev-vdW-DF2": 1.34, "RPBE": 1.95, "ωB97M-V on a cluster": 1.6}, "agreement": "The slab's 3 methods with dispersion span 0.28 eV, or 22% of r²SCAN+rVV10's value.", "zero_point_term_to_add_eV": {"r²SCAN+rVV10": -0.08}}, {"quantity": "saddle's energy from the gas, for a later part of the step", "definition": "The energy of the saddle less that of the reactants apart. It's negative where the saddle lies below the gas's level.", "eV": {"r²SCAN+rVV10": 0.5, "HSE06-D3(BJ)": 0.87, "rev-vdW-DF2": 0.61, "RPBE": 1.62, "ωB97M-V on a cluster": 0.92}, "agreement": "The slab's 3 methods with dispersion agree on the sign, and span 0.37 eV, or 74% of r²SCAN+rVV10's value. RPBE, without dispersion, has the same sign as r²SCAN+rVV10.", "zero_point_term_to_add_eV": {"r²SCAN+rVV10": 0.08}}, {"quantity": "reverse barrier, for a part of the step", "definition": "The energy of the saddle less that of the path's end.", "eV": {"r²SCAN+rVV10": 2.59, "HSE06-D3(BJ)": 2.69, "rev-vdW-DF2": 2.4, "RPBE": 3.12, "ωB97M-V on a cluster": 2.98}, "agreement": "The slab's 3 methods with dispersion span 0.29 eV, or 11% of r²SCAN+rVV10's value.", "zero_point_term_to_add_eV": {"r²SCAN+rVV10": -0.03}}, {"quantity": "adsorption energy", "definition": "The energy of the adsorbed complex less that of the reactants apart. It's negative where the gas binds, before it reacts. Only places near the reacting sites were searched.", "eV": {"r²SCAN+rVV10": -0.79, "HSE06-D3(BJ)": -0.7, "rev-vdW-DF2": -0.72, "RPBE": -0.34, "ωB97M-V on a cluster": -0.69}, "agreement": "The slab's 3 methods with dispersion agree on the sign, and span 0.09 eV, or 11% of r²SCAN+rVV10's value. RPBE, without dispersion, has the same sign as r²SCAN+rVV10.", "zero_point_term_to_add_eV": {"r²SCAN+rVV10": 0.15}}, {"quantity": "reaction energy", "definition": "The energy of the products apart less that of the reactants apart. It's negative where the step releases energy. The surface after was relaxed from this path's end, and may not be in its lowest form.", "eV": {"r²SCAN+rVV10": -1.43, "HSE06-D3(BJ)": -1.21, "rev-vdW-DF2": -1.23, "RPBE": -1.72, "ωB97M-V on a cluster": -1.42}, "agreement": "The slab's 3 methods with dispersion agree on the sign, and span 0.22 eV, or 15% of r²SCAN+rVV10's value. RPBE, without dispersion, has the same sign as r²SCAN+rVV10.", "zero_point_term_to_add_eV": {"r²SCAN+rVV10": 0.02}}, {"quantity": "reaction energy before anything leaves", "definition": "The energy of the path's end less that of the reactants apart.", "eV": {"r²SCAN+rVV10": -2.08, "HSE06-D3(BJ)": -1.83, "rev-vdW-DF2": -1.79, "RPBE": -1.5, "ωB97M-V on a cluster": -2.06}, "agreement": "The slab's 3 methods with dispersion agree on the sign, and span 0.29 eV, or 14% of r²SCAN+rVV10's value. RPBE, without dispersion, has the same sign as r²SCAN+rVV10.", "zero_point_term_to_add_eV": {"r²SCAN+rVV10": 0.1}}, {"quantity": "desorption energy of what leaves", "definition": "The energy of the products apart less that of the path's end. It includes the surface's relaxation afterwards, and no barrier to it was searched for.", "eV": {"r²SCAN+rVV10": 0.66, "HSE06-D3(BJ)": 0.62, "rev-vdW-DF2": 0.56, "RPBE": -0.22, "ωB97M-V on a cluster": 0.64}, "agreement": "The slab's 3 methods with dispersion agree on the sign, and span 0.10 eV, or 15% of r²SCAN+rVV10's value. RPBE, without dispersion, has the opposite sign to r²SCAN+rVV10.", "zero_point_term_to_add_eV": {"r²SCAN+rVV10": -0.08}}], "notes": ["A separate search over sites and conformers found no product of this equation alone that lies more than 0.05 eV below this path's.", "No rate is given, since the barrier or the vibrations that were calculated don't support one."], "states": {"about": "All of these are r²SCAN+rVV10's, unless a key names another method. An atom's number is its place in the cell, and a bonded neighbour is any atom within about 1.3 times the sum of the covalent radii, which at a saddle can be a mere contact. Energies count from the surface before the step, with any arriving gas far away. An imaginary wavenumber is from DFT's curvature along a direction that the optimiser's model gave, so its size is roughly a lower limit. Stiff vibrations are the harmonic ones above 1300 cm⁻¹, of the atoms around the reacting bonds alone. A slab's gap and edges are those of the whole thin slab at its k-points, surface states and underside included, so they aren't the material's own. Those points omit Γ, so they can overstate even the slab's gap, and serve only to compare states. Where a molecule has no bound empty level, its LUMO is a state of its box. The dipole is the whole cell's, and is positive where its positive end is on top. Bader's charges are left out where their basins were doubtful, and on a slab with covalent bonds between like atoms, where their signs can mislead. Hirshfeld's are on another scale, and are usually several times smaller. ", "in_order": [{"state": "the surface before the step", "is": "a minimum", "lengths_Å": {"Si55–Si47": 2.33}, "stiff_vibrations_per_cm": [2102], "bonded_neighbours_Å": {"Si47": "Si55 2.33, Ge50 2.40, Ge39 2.40, Ge38 2.41", "Si55": "F81 1.58, F80 1.59, F83 1.59, Si47 2.33"}, "hirshfeld_charges_e": {"Si47": 0.01, "Si55": 0.46}, "gap_eV": {"r²SCAN+rVV10": 1.8, "HSE06-D3(BJ)": 2.21}, "band_edges_from_the_vacuum_eV": {"r²SCAN+rVV10": {"highest_filled": -5.35, "lowest_empty": -3.55}, "HSE06-D3(BJ)": {"highest_filled": -5.58, "lowest_empty": -3.37}}, "dipole_e_Å": -0.19}, {"state": "the first arriving gas", "is": "a molecule of HF", "lengths_Å": {"F85–H86": 0.92}, "stiff_vibrations_per_cm": [4055], "bonded_neighbours_Å": {"F85": "H86 0.92", "H86": "F85 0.92"}, "hirshfeld_charges_e": {"F85": -0.22, "H86": 0.22}, "homo_lumo_gap_eV": {"r²SCAN+rVV10": 9.72, "HSE06-D3(BJ)": 10.73}}, {"state": "the second arriving gas", "is": "a molecule of H₂O", "lengths_Å": {"O87–H88": 0.96}, "stiff_vibrations_per_cm": [1629, 3778, 3882], "bonded_neighbours_Å": {"O87": "H88 0.96, H89 0.96", "H88": "O87 0.96"}, "hirshfeld_charges_e": {"O87": -0.31, "H88": 0.15}, "homo_lumo_gap_eV": {"r²SCAN+rVV10": 7.19, "HSE06-D3(BJ)": 7.95}}, {"state": "the adsorbed complex", "is": "a minimum off the path, the lowest that was found with the gas whole, which may lie at another site", "energy_eV": -0.79, "lengths_Å": {"O87–H86": 1.62, "F85–H86": 0.96, "O87–H88": 0.97, "H88–F81": 1.99, "F85–Ge50": 3.34}, "stiff_vibrations_per_cm": [1638, 2113, 3306, 3707, 3840], "bonded_neighbours_Å": {"Ge50": "H74 1.54, Si42 2.37, Si47 2.41, Si53 2.45", "F81": "Si55 1.61", "F85": "H86 0.96", "H86": "F85 0.96", "O87": "H89 0.96, H88 0.97", "H88": "O87 0.97"}, "hirshfeld_charges_e": {"Ge50": 0.04, "F81": -0.16, "F85": -0.23, "H86": 0.12, "O87": -0.22, "H88": 0.14}, "gap_eV": {"r²SCAN+rVV10": 1.81, "HSE06-D3(BJ)": 2.21}, "dipole_e_Å": 0.08}, {"state": "the path's start", "is": "a minimum", "energy_eV": -0.49, "lengths_Å": {"Si55–F85": 1.69, "O87–H86": 1.0, "Si47–H88": 4.71, "F85–H86": 2.32, "O87–H88": 0.99, "Si55–Si47": 2.39}}, {"state": "the saddle", "is": "a saddle", "energy_eV": 0.5, "lengths_Å": {"Si55–F85": 1.64, "O87–H86": 0.98, "Si47–H88": 1.88, "F85–H86": 2.35, "O87–H88": 1.22, "Si55–Si47": 2.79}, "angles_deg": {"H86–F85–Si55": 106, "Si47–Si55–F85": 94, "F85–H86–O87": 98, "H88–O87–H86": 104, "O87–H88–Si47": 157, "Si55–Si47–H88": 54}, "imaginary_wavenumber_per_cm": 833, "stiff_vibrations_per_cm": [1420, 1604, 2068, 3450, 3501], "bonded_neighbours_Å": {"Si47": "H88 1.88, Ge50 2.41, Ge39 2.41, Ge38 2.44, Si55 2.79", "Si55": "F83 1.60, F81 1.63, F80 1.63, F85 1.64, Si47 2.79", "F85": "Si55 1.64", "H86": "O87 0.98", "O87": "H86 0.98, H89 0.98, H88 1.22", "H88": "O87 1.22, Si47 1.88"}, "hirshfeld_charges_e": {"Si47": 0.0, "Si55": 0.47, "F85": -0.2, "H86": 0.16, "O87": -0.1, "H88": 0.05}, "gap_eV": {"r²SCAN+rVV10": 1.76, "HSE06-D3(BJ)": 2.16}, "dipole_e_Å": -0.04}, {"state": "the path's end", "is": "a minimum", "energy_eV": -2.08, "lengths_Å": {"Si55–F85": 1.56, "O87–H86": 0.96, "Si47–H88": 1.48, "F85–H86": 3.4, "O87–H88": 2.81, "Si55–Si47": 4.92}, "stiff_vibrations_per_cm": [1620, 2034, 2219, 3712, 3815], "bonded_neighbours_Å": {"Si47": "H88 1.48, Ge38 2.38, Ge50 2.38, Ge39 2.40", "Si55": "F80 1.56, F85 1.56, F81 1.56, F83 1.57", "F85": "Si55 1.56", "H86": "O87 0.96", "O87": "H86 0.96, H89 0.97", "H88": "Si47 1.48"}, "hirshfeld_charges_e": {"Si47": 0.07, "Si55": 0.66, "F85": -0.15, "H86": 0.15, "O87": -0.24, "H88": -0.07}, "gap_eV": {"r²SCAN+rVV10": 1.82, "HSE06-D3(BJ)": 2.23}, "dipole_e_Å": -0.02}, {"state": "the surface after the step", "is": "a minimum", "lengths_Å": {"Si47–H88": 1.48}, "stiff_vibrations_per_cm": [2091, 2191], "bonded_neighbours_Å": {"Si47": "H88 1.48, Ge50 2.38, Ge38 2.38, Ge39 2.40", "H88": "Si47 1.48"}, "hirshfeld_charges_e": {"Si47": 0.07, "H88": -0.07}, "gap_eV": {"r²SCAN+rVV10": 1.82, "HSE06-D3(BJ)": 2.23}, "band_edges_from_the_vacuum_eV": {"r²SCAN+rVV10": {"highest_filled": -5.07, "lowest_empty": -3.25}, "HSE06-D3(BJ)": {"highest_filled": -5.3, "lowest_empty": -3.07}}, "dipole_e_Å": 0.01}, {"state": "the first leaving gas", "is": "a molecule of H₂O", "lengths_Å": {"O87–H86": 0.96}, "stiff_vibrations_per_cm": [1636, 3787, 3890], "bonded_neighbours_Å": {"H86": "O87 0.96", "O87": "H89 0.96, H86 0.96"}, "hirshfeld_charges_e": {"H86": 0.15, "O87": -0.31}, "homo_lumo_gap_eV": {"r²SCAN+rVV10": 7.19, "HSE06-D3(BJ)": 7.96}}, {"state": "the second leaving gas", "is": "a molecule of SiF₄", "lengths_Å": {"Si55–F85": 1.56}, "bonded_neighbours_Å": {"Si55": "F83 1.56, F81 1.56, F80 1.56, F85 1.56", "F85": "Si55 1.56"}, "hirshfeld_charges_e": {"Si55": 0.7, "F85": -0.17}, "homo_lumo_gap_eV": {"r²SCAN+rVV10": 10.5, "HSE06-D3(BJ)": 11.51}}]}, "structures": {"about": "Positions in Å of the reacting groups and the atoms that hold them, with the vacuum along +z. The minima and saddles are r²SCAN+rVV10's. The slab is periodic in its plane, so two bonded atoms may be printed a cell apart.", "the path's start": "Ge38 11.09 8.42 12.55; Ge39 8.34 11.03 12.67; Si47 9.67 9.62 14.10; Ge50 8.68 7.68 15.11; Si55 10.36 10.49 16.21; F80 9.23 10.30 17.47; F81 10.96 8.98 16.57; F83 11.65 11.24 16.81; F85 9.59 11.97 15.88; H86 7.79 12.75 17.12; O87 7.47 11.95 17.62; H88 6.67 11.62 17.13; H89 8.23 11.23 17.55", "the saddle": "Ge38 11.10 8.46 12.59; Ge39 8.29 11.02 12.62; Si47 9.63 9.68 14.12; Ge50 8.73 7.69 15.13; Si55 11.10 10.80 16.21; F80 10.28 10.29 17.53; F81 11.71 9.34 15.80; F83 12.48 11.34 16.83; F85 10.38 12.27 16.10; H86 8.07 11.91 16.36; O87 8.09 10.93 16.41; H88 8.93 10.59 15.60; H89 8.61 10.71 17.23", "the path's end": "Ge38 11.08 8.36 12.44; Ge39 8.32 11.06 12.63; Si47 9.66 9.56 13.93; Ge50 8.74 7.71 15.12; Si55 10.78 12.22 17.92; F80 9.61 12.47 18.92; F81 11.00 10.70 17.62; F83 12.09 12.72 18.62; F85 10.63 13.07 16.61; H86 7.65 11.51 17.04; O87 8.49 11.20 16.68; H88 10.48 10.30 14.92; H89 8.47 10.24 16.79"}, "notes_on_the_results": {"doubts": ["At the path's start F85–H86 parted already. No saddle was located for that, and one may lie higher."]}, "run_times": ["search for the lowest product with the learned potential PET-MAD and D3(BJ), 4 runs (82 to 89 atoms): 130 to 214 s each on 16 vCPUs (AMD EPYC).", "relaxations with the learned potential PET-MAD and D3(BJ) (84 atoms): 151 s on 8 vCPUs (AMD EPYC).", "search for the step's paths with the learned potential PET-MAD and D3(BJ) (89 atoms): 3,695 s on 16 vCPUs (AMD EPYC).", "starts for a second search with the learned potential PET-MAD and D3(BJ) (89 atoms): 221 s on 8 vCPUs (AMD EPYC).", "searches for saddles and their ends with a learned potential, and not DFT (89 atoms): 419 s on one shared H100.", "single points on a second search's paths with the learned potential PET-MAD and D3(BJ) (89 atoms): 169 s on 4 vCPUs (AMD EPYC).", "first guesses at the step's saddles with the learned potential PET-MAD and D3(BJ) (86 atoms): 264 s on 16 vCPUs (AMD EPYC).", "relaxations with a learned potential, and not DFT (81 atoms): 10 s on one shared H100.", "checks of the proposed structures with the learned potential PET-MAD and D3(BJ) (86 atoms): 32 s on 8 vCPUs (AMD EPYC).", "single points of a molecule or a capped cluster in HSE06-D3(BJ), ωB97M-V, r²SCAN+rVV10, in a triple-zeta basis, in PySCF, 6 runs (2 to 17 atoms): 9 to 189 s each on 8 vCPUs (AMD EPYC, Intel Xeon).", "single points of a molecule or a capped cluster in HSE06-D3(BJ), ωB97M-V, r²SCAN+rVV10, in a triple-zeta basis, in PySCF, 3 runs (22 atoms): 167 to 195 s each on 16 vCPUs (AMD EPYC, Intel Xeon)."]}